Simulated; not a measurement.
{"formula": "Zn2MnWN4", "space_group": "I-42m", "property": "orbital make-up of the electronic states", "method": {"name": "r²SCAN, with Löwdin's projections of the states", "program": "our DFT code", "known_error": "In our tests on 61 crystals, our DFT code and VASP agreed within 0.05 eV on a centre and 1 point on a share nine times in ten, but another choice of orbitals often changes a share by 10 to 60% of itself, and typically moves a centre by 0.1 eV, or by 0.3 for an early metal's d and 0.7 for a metal's p."}, "notes": ["Our DFT code projects the states on free atoms' orbitals, made orthogonal by Löwdin's method, and our own script averages over energy, so counts and shares are approximate.", "A shell's centre is the mean energy of the middle 80% of its filled states, over all its element's atoms, and its marks are the means around their 10% and 90% points. Its count includes its share of the bonds, so a formally empty shell has one too.", "What a shell has below the lowest energy that is counted, as in the 2s bands of N, O and F, is left out, so its count can be short.", "In our tests against measurement (in arXiv:1505.05245 and arXiv:2007.11150), r²SCAN put the d states of Zn and Cd 1.6 to 3.2 eV too high.", "Energies are from the valence-band top, and states are counted down to −12 eV, or −17 for Zn 3d. A shell may have gaps between its marks, so its centre is a mean and needn't be a level. Weight in a distant band can pull a mark far out, and the centre too.", "The shares of the highest filled and the lowest empty state are means over any states that are degenerate with them. Those within 0.3 eV can differ, since a flatter band nearby can outweigh that state.", "The rest of the states lies in shells that aren't named, such as most elements' outer s, or in no orbital, as between the atoms. Most metals' empty p shells aren't projected on, so their neighbours' counts and shares take in part of that weight.", "These states are calculated without spin–orbit coupling, which would split W 5d.", "The remaining notes are on the crystal's structure and ground state.", "r²SCAN can choose the wrong magnetic order, or give one to a crystal that really has none."], "caution": "The crystal's structure or ground state is in some doubt; see the notes after the results.", "values": {"filled_shells": {"Zn 3d": {"electrons_per_atom": 9.9, "centre_eV": -6.83, "lower_mark_eV": -7.4, "upper_mark_eV": -4.9}, "Mn 3d": {"electrons_per_atom": 5.2, "centre_eV": -2.71, "lower_mark_eV": -5.1, "upper_mark_eV": -0.9}, "W 5d": {"electrons_per_atom": 3.6, "centre_eV": -5.08, "lower_mark_eV": -7.2, "upper_mark_eV": -2.6}, "N 2p": {"electrons_per_atom": 4.5, "centre_eV": -4.22, "lower_mark_eV": -7.1, "upper_mark_eV": -1.7}}, "shares_within_0.3_eV_of_the_valence_band_top_percent": {"N 2p": 49, "Mn 3d": 40, "W 5d": 3, "Zn 3d": 2, "the rest": 6}, "shares_within_0.3_eV_of_the_conduction_band_bottom_percent": {"W 5d": 49, "N 2p": 13, "Mn 3d": 11, "the rest": 26}, "shares_of_the_highest_filled_state_percent": {"N 2p": 55, "Mn 3d": 38, "Zn 3d": 2, "the rest": 4}, "shares_of_the_lowest_empty_state_percent": {"W 5d": 67, "N 2p": 7, "the rest": 26}}, "structure": {"cell": {"a": 4.674, "c": 9.058}, "sites": [["Zn", "4d", 0, 0.5, 0.25], ["Mn", "2a", 0, 0, 0], ["W", "2b", 0, 0, 0.5], ["N", "8i", 0.2313, 0.2313, 0.3803]], "relaxed_in": "r²SCAN", "starting_structure": "a calculated one from the Alexandria database"}, "ground_state": {"method": "r²SCAN", "program": "our DFT code", "energy_above_hull_meV_per_atom": 13, "magnetic_order": "antiferromagnetic"}, "notes_on_the_results": {"notes": ["The remaining notes are on the crystal's structure and ground state.", "Without a U, the gap in r²SCAN of a compound with moments on an open d shell can be several times too narrow."]}, "run_times": {"this_property": ["Our DFT code, r²SCAN single point with density of states (16 atoms, 100 k-points, 1,089-point k-mesh for the density of states, spin-polarised): 79 s on 16 vCPUs (AMD EPYC)."]}}